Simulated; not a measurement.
{"formula": "Zr2Ni2GaBi", "space_group": "I-42d", "property": "piezoelectric response", "method": {"name": "r²SCAN, from the Berry phases and stresses of strained cells, the Born charges and the vibrations at Γ, at 0 K", "program": "dft", "known_error": "In our tests of r²SCAN on three crystals like wurtzite, d₃₃ was 2 to 20% from the measured one, and a soft crystal's coefficients, or those whose electrons' and atoms' parts largely cancel, can be much further off."}, "notes": ["The coefficients are the independent ones of one domain, in Voigt's notation, with x along a and y in the plane of a and b. e is for a held strain, and d for a free crystal. Both change sign in the inverted crystal.", "The values leave out spin–orbit coupling.", "The remaining notes are on the crystal's structure and ground state.", "In an intermetallic compound, boride, carbide or silicide of a transition metal, the gap in r²SCAN can be too wide as well as too narrow."], "caution": "Some of these results are doubtful; see the notes after them.", "values": {"largest_longitudinal_e_C_per_m2": 0.08, "largest_longitudinal_d_pC_per_N": 0.6, "largest_shear_d_pC_per_N": 1.3, "size_of_hydrostatic_d_pC_per_N": 0.0, "largest_longitudinal_g_mV_m_per_N": 2.5, "largest_thickness_coupling_k2_percent": 0.0, "largest_shear_thickness_coupling_k2_percent": 0.1, "largest_clamped_film_e31f_C_per_m2": 0.1, "largest_harvesting_figure_GPa": 0.04, "e_C_per_m2": {"e14": -0.09, "e36": -0.03}, "d_pC_per_N": {"d14": -1.3, "d36": -0.4}, "elastic_constants_GPa": {"C11": 239, "C12": 73.1, "C13": 70.8, "C33": 235, "C44": 68.9, "C66": 69.9}}, "structure": {"cell": {"a": 6.074, "c": 12.105}, "sites": [["Zr", "8c", 0, 0, 0.2413], ["Ni", "8d", 0.2399, 0.25, 0.125], ["Ga", "4a", 0, 0, 0], ["Bi", "4b", 0, 0, 0.5]], "relaxed_in": "r²SCAN", "starting_structure": "a calculated one from the Open Quantum Materials Database"}, "ground_state": {"method": "r²SCAN", "program": "dft", "energy_above_hull_meV_per_atom": 0, "magnetic_order": "none"}, "notes_on_the_results": {"notes": ["The longitudinal e is largest in size along (x, y, z) = (0.58, 0.58, 0.58), at −0.08 C/m². Of that, +0.09 comes from the electrons with the atoms held, and −0.17 from the atoms' shifts, to which the vibration at 236 cm⁻¹ (56% Zr and 32% Ni, by kinetic energy) gives −0.09.", "A plate's most nearly longitudinal thickness vibration has a coupling k² of under 0.1%, however the plate is cut. A shear thickness vibration's k² is up to 0.1%, with the normal along the lattice's [110]. Its motion is along (x, y, z) = (0.00, 0.00, 1.00), with an e of 0.09 C/m² in size and a stiffness at zero field of 68.9 GPa. The static permittivity along that normal is 26.0.", "In a film that its substrate holds in the plane, the transverse coefficient e₃₁,f, which is the charge on its faces for a stretch in the plane, is up to 0.10 C/m² in size, with the film's normal along (x, y, z) = (0.38, 0.82, 0.43). With that normal, e₃₁,f is +0.10 C/m² for a stretch along (x, y, z) = (−0.65, −0.10, 0.75), against 0.00 for one across that. Of the +0.10, −0.08 comes from the electrons with the atoms held, and +0.18 from the atoms' shifts, to which the vibration at 236 cm⁻¹ (56% Zr and 32% Ni, by kinetic energy) gives +0.13. The harvesting figure e₃₁,f²/ε is under 0.1 GPa.", "In size, the largest longitudinal d is 0.6 pC/N, along (x, y, z) = (0.58, 0.58, 0.58). The largest voltage coefficient g of a plate with electrodes on its faces, which is d over the free crystal's permittivity, both along its normal, is 2.5 mV m/N, along (x, y, z) = (0.58, 0.58, 0.58). The largest shear coefficient of any cut is 1.3 pC/N in size, with the field along a, and the shear in the plane normal to the field. The crystal isn't polar, so an equal pressure on all sides gives no polarisation.", "No total e here reaches 0.1 C/m², and two programs' values can differ by 0.02 C/m², so e and the figures that follow from it are rough."]}, "run_times": {"this_property": ["r²SCAN DFPT Γ-point phonons, permittivity and Born charges with their ground state (12 atoms, 200 k-points, further k-points of its own for the field's response): 1.7 min on 16 vCPUs (AMD EPYC).", "r²SCAN single point with Berry-phase polarisation (12 atoms, 8×8×8 k-mesh): 40 s on 4 vCPUs (AMD EPYC).", "r²SCAN single point with Berry-phase polarisation, 4 runs (12 atoms, 8×8×8 k-mesh): 21 to 33 s each on 16 vCPUs (AMD EPYC), summing to 1.8 min.", "Together these used 58 vCPU-minutes."]}}